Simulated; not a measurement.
{"formula": "AlMo4S8", "space_group": "F-43m", "property": "electric field gradients and quadrupole couplings", "method": {"name": "r²SCAN", "program": "dft", "known_error": "In our tests on 74 crystals, none a known magnet or with a U, 83 quadrupole couplings lay typically 10% from the measured ones, but small ones can be far off, and in four salts with nearly degenerate d orbitals Fe's Mössbauer splittings were mostly 1.6 to 3 times too large."}, "notes": ["The gradients are for atoms at rest. Vzz is the tensor's principal value of largest size. A coupling is the size of eQVzz/h, for the isotope's tabulated quadrupole moment Q (Stone, IAEA, INDC(NDS)-0833, 2021). A site's number counts its element's sites in the structure's order.", "The remaining notes are on the crystal's structure and ground state.", "r²SCAN can choose the wrong magnetic order, or give one to a crystal that really has none."], "caution": "The crystal's structure or ground state is in some doubt; see the notes after the results.", "values": {"sites": {"Al": {"Vzz_1e21_V_per_m2": 0.23, "asymmetry": 0.0, "isotope": "27Al", "quadrupole_coupling_size_MHz": 0.808, "highest_NQR_line_MHz": 0.242}, "Mo": {"Vzz_1e21_V_per_m2": 3.34, "asymmetry": 0.0, "isotope": "95Mo", "quadrupole_coupling_size_MHz": 1.78, "highest_NQR_line_MHz": 0.534}, "S1": {"Vzz_1e21_V_per_m2": 2.49, "asymmetry": 0.08, "Vzz_axis": "along ⟨111⟩ (towards a neighbouring Al)", "isotope": "33S", "quadrupole_coupling_size_MHz": 4.17, "highest_NQR_line_MHz": 2.09}, "S2": {"Vzz_1e21_V_per_m2": -4.98, "asymmetry": 0.05, "isotope": "33S", "quadrupole_coupling_size_MHz": 8.35, "highest_NQR_line_MHz": 4.18}}}, "structure": {"cell": {"a": 9.786}, "sites": [["Al", "4a", 0, 0, 0], ["Mo", "16e", 0.3984, 0.3984, 0.3984], ["S", "16e", 0.134, 0.134, 0.134], ["S", "16e", 0.6332, 0.6332, 0.6332]], "relaxed_in": "r²SCAN", "starting_structure": "a measured one from the Crystallography Open Database"}, "ground_state": {"method": "r²SCAN", "program": "dft", "energy_above_hull_meV_per_atom": 0, "magnetic_order": "ferromagnetic", "kind_of_order_is_decided_in_this_method": false}, "notes_on_the_results": {"notes": ["By Löwdin's projections, S1's p orbital along the axis of Vzz holds 1.50 electrons, and the two across it 1.59 each on average; S2's p orbital along the axis of Vzz holds 1.50 electrons, and the two across it 1.40 each on average. These counts move charge from anions to cations, so they compare only between sites with like neighbours, and to about 0.03 electron. So small an imbalance says little about the gradient.", "The gradients are those of the magnetic state, whose order, uneven filling of the orbitals or slight distortion can give a site a gradient or an asymmetry that the structure's symmetry forbids. Where it makes a site's atoms differ, the largest is given. Vzz runs from −4.98 to −3.73 at S2 and from +1.79 to +3.34 at Mo. An NQR line leaves out the hyperfine field of that order, which would split it.", "The remaining notes are on the crystal's structure and ground state.", "The magnetic order is undecided, since the lowest states are too close to rank with confidence.", "A distortion to a lower symmetry strains the crystal by up to 1.2% and shifts atoms by up to 0.05 Å, which is averaged out in the structure that is given.", "In r²SCAN, a gap as narrow as this crystal's is often half the real one, or less."]}, "run_times": {"this_property": ["r²SCAN single point with electric field gradients (13 atoms, 243 k-points, spin-polarised): 25 s on 16 vCPUs (AMD EPYC).", "r²SCAN single point (13 atoms, 243 k-points, spin-polarised): 22 s on 16 vCPUs (AMD EPYC).", "Together these used 13 vCPU-minutes."]}}